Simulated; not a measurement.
{"formula": "NiHfTe", "space_group": "Cmcm", "property": "band gap", "method": {"name": "HSE06, without phonons or spin–orbit coupling", "program": "dft", "known_error": "In our tests HSE06 closed several narrow gaps, of up to 0.3 eV, and an optical one of 0.75 eV. A zero can also be false where the real crystal has a lower symmetry."}, "notes": ["The calculation keeps the crystal's symmetry, so it could miss a gap that needs orbitals or charges to order, or atoms to pair."], "structure": {"cell": {"a": 3.351, "b": 19.064, "c": 3.963}, "sites": [["Ni", "4c", 0, 0.0345, 0.25], ["Hf", "4c", 0, 0.4268, 0.25], ["Te", "4c", 0, 0.166, 0.25]], "relaxed_in": "r²SCAN+rVV10", "starting_structure": "a calculated one from the Alexandria database"}, "values": {"band_gap_eV": 0.0, "band_gap_with_spin_orbit_eV": null}, "ground_state": {"method": "r²SCAN+rVV10", "program": "dft", "energy_above_hull_meV_per_atom": 108, "band_gap_eV": 0.0, "band_gap_with_spin_orbit_eV": 0.0, "magnetic_order": "none"}, "notes_on_the_results": {"notes": ["HSE06 with spin–orbit coupling wasn't run, since so plain a metal would have no gap with it either."]}, "run_times": {"this_property": ["HSE06 single point with band energies (6 atoms, 189 k-points, bands at 12 k-points): 35 s on 16 vCPUs (Intel Xeon).", "HSE06 single point (6 atoms, 189 k-points): 19 s on 16 vCPUs (AMD EPYC).", "Together these used 14 vCPU-minutes."]}}